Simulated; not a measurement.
{"formula": "Al2SnS4", "space_group": "Cccm", "property": "large polarons", "method": {"name": "r²SCAN, by Fröhlich's model and Feynman's solution of it, from the band masses, the Born charges and the vibrations at Γ", "program": "dft", "known_error": "In our tests on six simple semiconductors and halides, the electrons' coupling lay within 20% of the value that follows from measurements in five (listed by Devreese, arXiv:cond-mat/0004497) and was half of it in CuCl (whose measured phonon we took from memory), and holes, edges of d or f bands and compounds of Pb, Bi or Po weren't tested."}, "notes": ["The values leave out spin–orbit coupling.", "The remaining notes are on the crystal's structure and ground state.", "The gap in r²SCAN is typically 20 to 30% too narrow, by our tests."], "structure": {"cell": {"a": 5.939, "b": 10.338, "c": 10.358}, "sites": [["Al", "8l", 0.0013, 0.2622, 0], ["Sn", "4a", 0, 0, 0.25], ["S", "8k", 0.25, 0.25, 0.1651], ["S", "8l", 0.2312, 0.9141, 0]], "relaxed_in": "r²SCAN", "starting_structure": "a guess, made by putting other elements into another crystal's structure, and relaxing or resizing it with learned potentials"}, "values": {"electron_frohlich_coupling": null, "electron_polaron_binding_meV": null, "electron_polaron_mass_m_e": null, "hole_frohlich_coupling": null, "hole_polaron_binding_meV": null, "hole_polaron_mass_m_e": null, "mean_longitudinal_polar_phonon_meV": null}, "ground_state": {"method": "r²SCAN", "program": "dft", "energy_above_hull_meV_per_atom": 38, "magnetic_order": "none"}, "notes_on_the_results": {"notes": ["A vibration at Γ is imaginary, at 66i cm⁻¹, so the crystal would distort. That vibration's kinetic energy is 93% Sn. The model can't be solved with that vibration. ε∞, which doesn't depend on the vibrations, is 6.68."]}, "run_times": {"this_property": ["r²SCAN DFPT Γ-point phonons, permittivity and Born charges with their ground state (14 atoms, 48 k-points, further k-points of its own for the field's response): 60 s on 16 vCPUs (Intel Xeon).", "r²SCAN single point with band energies (14 atoms, 32 k-points, bands at 56 k-points): 8 s on 16 vCPUs (Intel Xeon).", "r²SCAN single point with band energies, 2 runs (14 atoms, 32 k-points): 16 s (bands at 10 k-points) and 17 s (bands at 15 k-points) on 4 vCPUs (Intel Xeon).", "Together these used 20 vCPU-minutes."]}}